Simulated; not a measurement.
{"formula": "Sr2RhPtN", "space_group": "P4/mmm", "property": "orbital make-up of the electronic states", "method": {"name": "r²SCAN, with Löwdin's projections of the states", "program": "our DFT code", "known_error": "In our tests on 61 crystals, our DFT code and VASP agreed within 0.05 eV on a centre and 1 point on a share nine times in ten, but another choice of orbitals often changes a share by 10 to 60% of itself, and typically moves a centre by 0.1 eV, or by 0.3 for an early metal's d and 0.7 for a metal's p."}, "notes": ["Our DFT code projects the states on free atoms' orbitals, made orthogonal by Löwdin's method, and our own script averages over energy, so counts and shares are approximate.", "The values leave out spin–orbit coupling."], "caution": "The crystal's structure or ground state is in some doubt; see the notes after the results.", "structure": {"cell": {"a": 5.341, "c": 3.735}, "sites": [["Sr", "2e", 0, 0.5, 0.5], ["Rh", "1a", 0, 0, 0], ["Pt", "1c", 0.5, 0.5, 0], ["N", "1b", 0, 0, 0.5]], "relaxed_in": "r²SCAN", "starting_structure": "a calculated one from the Alexandria database"}, "values": {"filled_shells": null, "shares_at_the_fermi_level_percent": null}, "ground_state": {"method": "r²SCAN", "program": "our DFT code", "energy_above_hull_meV_per_atom": 71, "magnetic_order": "antiferromagnetic", "kind_of_order_is_decided_in_this_method": false}, "notes_on_the_results": {"notes": ["A run for this analysis departs from the ground state's: a moment differs by 0.18 μB. So one of the two isn't converged, or they are in different states. For that reason its figures, which follow, don't count as the crystal's values. Filled states per atom, of the shells that this analysis covers, with their centre, and in brackets their mean energies around the 10% and the 90% mark: Rh 4d, 8.0 electrons at −2.45 eV (−5.38 to −0.90); Pt 5d, 9.6 electrons at −1.60 eV (−2.25 to −0.88); N 2p, 4.2 electrons at −4.19 eV (−6.45 to −1.36). Energies are from the Fermi level, and states are counted down to −12 eV. A shell may have gaps between its marks, and a little weight in a distant band can pull either one far out.", "A run for this analysis departs from the ground state's: a moment differs by 0.18 μB. So one of the two isn't converged, or they are in different states. For that reason its figures, which follow, don't count as the crystal's values. States at the Fermi level, per eV and per atom of each element: Sr 4d 0.105, Rh 4d 0.311, Pt 5d 0.096 and N 2p 0.165. So the states there are 23% Sr 4d, 34% Rh 4d, 11% Pt 5d, 18% N 2p and 13% in other orbitals. The d shell of Sr is wide enough to take in part of its neighbours' states, so its share can be too high. All the states, of both spins, per eV and atom: 0.181 at the Fermi level. Below it they average 0.328 over 0.3 eV and 0.981 over 1.5 eV, and above it 0.204 and 0.292. Within 1.5 eV of the Fermi level, and averaged over about 0.1 eV, that density is highest (2.78) at −1.45 eV, and stays above half of that from −2.38 to −1.23 eV, which reaches beyond those 1.5 eV. It is lowest (0.16) at +0.05 eV.", "The remaining notes are on the crystal's structure and ground state.", "The magnetic order is undecided, since the lowest states are too close to rank with confidence. Only some starts reach its moments, and DFT often gives such a metal moments that the real one lacks, so this one's may not be real."]}, "run_times": {"this_property": ["Our DFT code, r²SCAN single point with density of states, 8 runs (10 atoms, 1,296-point k-mesh for the density of states, spin-polarised): from 21 s (245 k-points) to 47 s (700 k-points) on 16 vCPUs (AMD EPYC), summing to 4.3 min.", "Of these, the runs added for the analysis of the shells (methods run: r²SCAN) used 34 vCPU-minutes.", "Of these, the runs added for the analysis of the Fermi level (methods run: r²SCAN) used 35 vCPU-minutes.", "A calculation may also rest on runs that weren't added for it."]}}